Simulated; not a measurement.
{"formula": "AuSn4Sb5", "space_group": "I4/mmm", "property": "relaxed structure and formation energy", "method": {"name": "r²SCAN+rVV10", "program": "dft"}, "notes": ["A learned potential took the relaxation's first steps, and DFT finished it. No distortion of lower symmetry was looked for, except any that an order of spins or orbitals brings, so the crystal may be unstable against one.", "The values with spin–orbit coupling rest on a further run, with no atom moved. All the others leave it out.", "The hull is built from a list of measured and predicted phases of these elements, in the same method. Most of those were relaxed by a learned potential and then loosely by DFT, which in a few left the potential's cell as it was.", "In our tests the cohesive energies of 22 transition metals missed by 0.4 eV per atom on average, and a compound carries its elements' errors in proportion.", "The states at the Fermi level are averaged over about 0.1 eV.", "A label such as Sn1 counts that element's sites, in the structure's order.", "The formation energy is relative to fcc Au, grey Sn and rhombohedral Sb.", "Our list of phases has no other structure of this formula, so none was compared."], "structure": {"cell": {"a": 4.262, "c": 29.974}, "sites": [["Au", "2a", 0, 0, 0], ["Sn", "4e", 0, 0, 0.1965], ["Sn", "4e", 0, 0, 0.4], ["Sb", "2b", 0, 0, 0.5], ["Sb", "4e", 0, 0, 0.0925], ["Sb", "4e", 0, 0, 0.2995]], "relaxed_in": "r²SCAN+rVV10", "before_relaxation": {"source": "a calculated one from the Alexandria database", "space_group": "I4/mmm", "cell": {"a": 4.322, "c": 30.274}, "sites": [["Au", "2a", 0, 0, 0], ["Sn", "4e", 0, 0, 0.1959], ["Sn", "4e", 0, 0, 0.3996], ["Sb", "2b", 0, 0, 0.5], ["Sb", "4e", 0, 0, 0.0919], ["Sb", "4e", 0, 0, 0.2987]]}}, "values": {"formation_energy_eV_per_atom": 0.022, "energy_above_hull_meV_per_atom": 66, "cohesive_energy_eV_per_atom": 3.14, "band_gap_eV": 0.0, "states_at_fermi_level_per_eV_per_atom": 0.52, "unenhanced_sommerfeld_coefficient_mJ_per_K2_per_mol_of_atoms": 1.22, "density_g_per_cm3": 7.81, "volume_Å3_per_atom": 27.22, "magnetic_order": "none", "formation_energy_with_spin_orbit_eV_per_atom": 0.022, "band_gap_with_spin_orbit_eV": 0.0, "states_at_fermi_level_with_spin_orbit_per_eV_per_atom": 0.49, "dimensions_of_bonding": 3, "is_polar": false, "nearest_neighbours_Å": {"Au–Sb": 2.77, "Sn–Sb": 3.0}, "neighbours": {"Au": "6 Sb (2 at 2.77 and 4 at 3.01 Å) [octahedron]", "Sn1": "6 Sb (4 at 3.02, 1 at 3.09 and 1 at 3.12 Å) [octahedron]", "Sn2": "6 Sb (1 at 3.00, 1 at 3.01 and 4 at 3.02 Å) [octahedron, angles 86 to 94°]", "Sb1": "2 Sn at 3.00 Å and 4 Au at 3.01 Å", "Sb2": "1 Au at 2.77 Å and 5 Sn (4 at 3.02 and 1 at 3.12 Å)", "Sb3": "6 Sn (1 at 3.01, 4 at 3.02 and 1 at 3.09 Å) [octahedron]"}, "lowest_mixture_of_other_formulas": [{"formula": "SnSb", "space_group": "C2/m", "share_of_atoms": 0.6, "formation_energy_eV_per_atom": -0.014, "structure_is_by_analogy": true}, {"formula": "AuSnSb", "space_group": "Pbca", "share_of_atoms": 0.3, "formation_energy_eV_per_atom": -0.118, "structure_is_by_analogy": true}, {"formula": "Sb", "share_of_atoms": 0.1}], "energy_above_that_mixture_meV_per_atom": 66}, "notes_on_the_results": {"notes": ["No moments survive from a start with parallel spins."], "on_the_method": {"known_error": "On compounds with a large volume per atom in our tests, it missed measured formation enthalpies by 0.06 eV per atom and volumes by 1.7% on average. Its competing phases and elements may have used any of our builds. Put on one zero, their energies agreed within 0.13 meV per atom in nine of ten, but about one magnetic run in fifty ended in another state."}}, "run_times": {"relaxation_and_ground_state": ["The learned potential PET-MAD, first guess at the structure, which DFT may not use (10 atoms): 14 s on 4 vCPUs (AMD EPYC).", "r²SCAN+rVV10 single point, 4 runs (10 atoms): from 9 s (128 k-points, light settings) to 22 s (324 k-points) on 4 vCPUs (Intel Xeon), summing to 61 s.", "r²SCAN+rVV10 relaxation, 2 runs (10 atoms): 12 s (324 k-points, 4 steps) and 16 s (144 k-points, 6 steps) on 16 vCPUs (Intel Xeon).", "r²SCAN+rVV10 single point with band energies (10 atoms, 243 k-points, bands at 106 k-points): 16 s on 16 vCPUs (Intel Xeon).", "r²SCAN+rVV10 single point with density of states (10 atoms, 81 k-points, 648-point k-mesh for the density of states): 8 s on 16 vCPUs (Intel Xeon).", "r²SCAN+rVV10+SOC single point with density of states (10 atoms, 81 k-points, 648-point k-mesh for the density of states): 31 s on 16 vCPUs (Intel Xeon).", "Together these used 27 vCPU-minutes."]}}